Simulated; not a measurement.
{"formula": "K2Mn(SeO3)2", "space_group": "R-3m", "property": "Bader charges", "method": {"name": "r²SCAN+U (U = 1.7 eV on Mn), with Bader's analysis of the density", "program": "our DFT code", "known_error": "In our tests on over 100 crystals, our DFT code's and VASP's mean charges of an element differed by 0.01 e in the median, and by about 0.3 e at most, in perchlorates, where our DFT code's match a calculation with all the electrons."}, "notes": ["A Bader charge is not an oxidation state: in a salt it's usually smaller, and in an alloy it also counts how the atoms share the space.", "Our own script averages the atoms' charges, and gives any maximum of the density on a bond between two like atoms of a non-metal or metalloid to those atoms.", "The remaining notes are on the crystal's structure and ground state.", "In our tests on oxides of divalent Mn or Ni, the gap in r²SCAN with a U was mostly too narrow, by up to 1.8 eV.", "r²SCAN+U can choose the wrong magnetic order, or give one to a crystal that really has none."], "structure": {"cell": {"a": 5.619, "c": 18.651}, "sites": [["K", "6c", 0, 0, 0.1951], ["Mn", "3a", 0, 0, 0], ["Se", "6c", 0, 0, 0.3721], ["O", "18h", 0.1588, 0.8412, 0.59]], "relaxed_in": "r²SCAN+U (U = 1.7 eV on Mn)", "starting_structure": "a measured one from the Crystallography Open Database"}, "values": {"mean_charges_e": {"K": 0.87, "Mn": 1.57, "Se": 1.97, "O": -1.21}, "mean_basin_volumes_Å3": {"K": 18.6, "Mn": 10.2, "Se": 14.5, "O": 15.6}}, "ground_state": {"method": "r²SCAN+U", "program": "our DFT code", "energy_above_hull_meV_per_atom": 0, "magnetic_order": "antiferromagnetic"}, "run_times": {"this_property": ["Our DFT code, r²SCAN+U single point with Bader charges (22 atoms, 144 k-points, spin-polarised): 48 s on 16 vCPUs (AMD EPYC)."]}}